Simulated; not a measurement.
{"material": "amorphous Sr₀.₇Sc₀.₃O₁.₁₅ on 4H-SiC", "family": "amorphous insulators on GaN and silicon carbide", "design": {"channel": "4H-SiC", "host": "Sr", "guest": "Sc", "share": 0.3, "nitrogen": 0}, "what": "one periodic stack of amorphous Sr₀.₇Sc₀.₃O₁.₁₅ and 4H-SiC(0001), with two interfaces", "formula": "Sc14Sr32C120H24O65Si120", "method": "Quenched from the melt with the learned potential PET-MAD, and partly relaxed in r²SCAN with the channel's inner planes held. The barriers use this stack's line-up, HSE06 edges for the channel, and dielectric-dependent PBE0 edges for the vibrating glass. The channel is two mirrored halves, whose backs are capped with hydrogen and face each other across a gap.", "check_against_measurements": {"summary": "Barriers for holes were compared with 18 photoemission values from three groups, mostly of simple oxides on GaN. A change of insulator within one group's values was 0.63 eV off, against 1.03 eV for predicting no change, but among the metal oxides alone it was hardly better than predicting no change. Barriers for electrons failed the same check (1.6 eV off, no better than no change), and oxynitrides, the interface's own dipole and the other properties are unchecked.", "properties": {"barrier for holes": {"bar": "missed, with an error in a change of 0.63 eV, where 0.5 was allowed and predicting no change gives 1.03", "least_change_taken_as_resolved": "0.65 eV"}}, "failed": {"barrier for electrons": "an error in a change of 1.63 eV, against a bar of 0.50 and 1.60 for predicting no change"}}, "known_limit": "Against 12 measured cases on GaN and SiC, ten of this method's conduction edges were within about 0.8 eV, as often high as low. MgO's was about 3 eV too low, and that of an oxide of Al and Ti 1.5 eV too high. So a change in the barrier for electrons between insulators was no better than predicting none.", "caveats": ["By our own rule, a cell is partly crystallised if its cations' strongest Bragg peak is over half a perfect crystal's. Glassy ones have 0.15 to 0.4 of it, and some lie between.", "The hybrid's gaps of these glasses can miss those of real films by about 2 eV either way. Silica's is 9.9 eV against a measured 8.9 (Afanas'ev and Stesmans, 2000), and MgO's barriers on GaN are 2.3 eV for holes and 0.1 for electrons, against a measured 1.2 and 2.8 (Supardan and colleagues, 2019)."], "quench_ps": 13.8, "partly_crystallised": false, "strongest_bragg_peak_of_the_cations": 0.235, "barriers_ev": {"electrons": -0.78, "holes": 2.448}, "r2scan_gap_at_one_k_point_ev": 1.193, "largest_force_left_ev_angstrom": 0.19, "structure_from_learned_potential": {"lattice_angstrom": [[9.228, 5.328, 0.0], [-9.228, 5.328, 0.0], [0.0, 0.0, 49.517]], "sites_fractional": [["Si", 0.0013, 0.4974, 0.5551], ["Si", 0.1658, 0.8336, 0.5554], ["Si", 0.0014, 0.0076, 0.5554], ["Si", 0.1725, 0.3364, 0.5548], ["Si", 0.3337, 0.6656, 0.5531], ["Si", 0.3318, 0.1629, 0.5543], ["Si", 0.5016, 0.5051, 0.5536], ["Si", 0.6694, 0.8363, 0.5536], ["Si", 0.4996, 0.0026, 0.5535], ["Si", 0.665, 0.3331, 0.5432], ["Si", 0.8312, 0.6653, 0.5553], ["Si", 0.8342, 0.1707, 0.5539], ["C", 0.1652, 0.6661, 0.5416], ["C", 0.3325, 0.9983, 0.5408], ["C", 0.1689, 0.1683, 0.5411], ["C", 0.3357, 0.5013, 0.54], ["C", 0.5015, 0.8357, 0.541], ["C", 0.4978, 0.3347, 0.5407], ["C", 0.6689, 0.6693, 0.5409], ["C", 0.8334, 0.0036, 0.5411], ["C", 0.6668, 0.1664, 0.5395], ["C", 0.8349, 0.5007, 0.5408], ["C", 0.9982, 0.8345, 0.5425], ["C", 0.0022, 0.3338, 0.5413], ["Si", 0.1664, 0.6665, 0.5033], ["Si", 0.332, 0.9987, 0.5029], ["Si", 0.1665, 0.1664, 0.5032], ["Si", 0.3334, 0.5002, 0.5026], ["Si", 0.4999, 0.8334, 0.5029], ["Si", 0.4981, 0.3335, 0.5018], ["Si", 0.6673, 0.6679, 0.5029], ["Si", 0.8339, 0.0007, 0.503], ["Si", 0.6668, 0.1654, 0.5014], ["Si", 0.8352, 0.5015, 0.502], ["Si", 0.9997, 0.8341, 0.5038], ["Si", 0.0011, 0.3334, 0.5032], ["C", 0.1667, 0.5, 0.49], ["C", 0.3333, 0.8333, 0.49], ["C", 0.1667, 1.0, 0.49], ["C", 0.3333, 0.3333, 0.49], ["C", 0.5, 0.6667, 0.49], ["C", 0.5, 0.1667, 0.49], ["C", 0.6667, 0.5, 0.49], ["C", 0.8333, 0.8333, 0.49], ["C", 0.6667, 1.0, 0.49], ["C", 0.8333, 0.3333, 0.49], ["C", 0.0, 0.6667, 0.49], ["C", 0.0, 0.1667, 0.49], ["Si", 0.1667, 0.5, 0.4517], ["Si", 0.3333, 0.8333, 0.4517], ["Si", 0.1667, 1.0, 0.4517], ["Si", 0.3333, 0.3333, 0.4517], ["Si", 0.5, 0.6667, 0.4517], ["Si", 0.5, 0.1667, 0.4517], ["Si", 0.6667, 0.5, 0.4517], ["Si", 0.8333, 0.8333, 0.4517], ["Si", 0.6667, 1.0, 0.4517], ["Si", 0.8333, 0.3333, 0.4517], ["Si", 0.0, 0.6667, 0.4517], ["Si", 0.0, 0.1667, 0.4517], ["C", 0.1667, 0.6667, 0.439], ["C", 0.3333, 0.0, 0.439], ["C", 0.1667, 0.1667, 0.439], ["C", 0.3333, 0.5, 0.439], ["C", 0.5, 0.8333, 0.439], ["C", 0.5, 0.3333, 0.439], ["C", 0.6667, 0.6667, 0.439], ["C", 0.8333, 0.0, 0.439], ["C", 0.6667, 0.1667, 0.439], ["C", 0.8333, 0.5, 0.439], ["C", 0.0, 0.8333, 0.439], ["C", 0.0, 0.3333, 0.439], ["Si", 0.1667, 0.6667, 0.4009], ["Si", 0.3333, 0.0, 0.4009], ["Si", 0.1667, 0.1667, 0.4009], ["Si", 0.3333, 0.5, 0.4009], ["Si", 0.5, 0.8333, 0.4009], ["Si", 0.5, 0.3333, 0.4009], ["Si", 0.6667, 0.6667, 0.4009], ["Si", 0.8333, 0.0, 0.4009], ["Si", 0.6667, 0.1667, 0.4009], ["Si", 0.8333, 0.5, 0.4009], ["Si", 0.0, 0.8333, 0.4009], ["Si", 0.0, 0.3333, 0.4009], ["C", 1.0, 0.5, 0.3883], ["C", 0.1667, 0.8333, 0.3883], ["C", 0.0, 0.0, 0.3883], ["C", 0.1667, 0.3333, 0.3883], ["C", 0.3333, 0.6667, 0.3883], ["C", 0.3333, 0.1667, 0.3883], ["C", 0.5, 0.5, 0.3883], ["C", 0.6667, 0.8333, 0.3883], ["C", 0.5, 1.0, 0.3883], ["C", 0.6667, 0.3333, 0.3883], ["C", 0.8333, 0.6667, 0.3883], ["C", 0.8333, 0.1667, 0.3883], ["Si", 1.0, 0.5, 0.35], ["Si", 0.1667, 0.8333, 0.35], ["Si", 0.0, 0.0, 0.35], ["Si", 0.1667, 0.3333, 0.35], ["Si", 0.3333, 0.6667, 0.35], ["Si", 0.3333, 0.1667, 0.35], ["Si", 0.5, 0.5, 0.35], ["Si", 0.6667, 0.8333, 0.35], ["Si", 0.5, 1.0, 0.35], ["Si", 0.6667, 0.3333, 0.35], ["Si", 0.8333, 0.6667, 0.35], ["Si", 0.8333, 0.1667, 0.35], ["C", 0.1667, 0.6667, 0.3373], ["C", 0.3333, 0.0, 0.3373], ["C", 0.1667, 0.1667, 0.3373], ["C", 0.3333, 0.5, 0.3373], ["C", 0.5, 0.8333, 0.3373], ["C", 0.5, 0.3333, 0.3373], ["C", 0.6667, 0.6667, 0.3373], ["C", 0.8333, 0.0, 0.3373], ["C", 0.6667, 0.1667, 0.3373], ["C", 0.8333, 0.5, 0.3373], ["C", 0.0, 0.8333, 0.3373], ["C", 0.0, 0.3333, 0.3373], ["H", 0.1667, 0.6667, 0.3157], ["H", 0.3333, 0.0, 0.3157], ["H", 0.1667, 0.1667, 0.3157], ["H", 0.3333, 0.5, 0.3157], ["H", 0.5, 0.8333, 0.3157], ["H", 0.5, 0.3333, 0.3157], ["H", 0.6667, 0.6667, 0.3157], ["H", 0.8333, 0.0, 0.3157], ["H", 0.6667, 0.1667, 0.3157], ["H", 0.8333, 0.5, 0.3157], ["H", 0.0, 0.8333, 0.3157], ["H", 0.0, 0.3333, 0.3157], ["Si", 0.007, 0.5085, 0.9984], ["Si", 0.1614, 0.8363, 0.999], ["Si", 0.9985, 0.0087, 0.0013], ["Si", 0.1661, 0.3367, 0.9982], ["Si", 0.3394, 0.6743, 0.9988], ["Si", 0.3269, 0.1658, 0.999], ["Si", 0.5069, 0.496, 0.9984], ["Si", 0.6694, 0.8355, 0.9977], ["Si", 0.4959, 0.0058, 0.9986], ["Si", 0.6755, 0.3355, 0.9986], ["Si", 0.8329, 0.6672, 0.0095], ["Si", 0.8285, 0.1643, 0.9984], ["C", 0.1704, 0.6725, 0.0122], ["C", 0.3278, 0.0006, 0.0123], ["C", 0.1661, 0.1721, 0.0132], ["C", 0.3376, 0.5024, 0.0108], ["C", 0.5044, 0.8393, 0.0115], ["C", 0.5021, 0.33, 0.0117], ["C", 0.6651, 0.6673, 0.0128], ["C", 0.8302, 0.0007, 0.0129], ["C", 0.6661, 0.1677, 0.0126], ["C", 0.8382, 0.5028, 0.0132], ["C", 0.9977, 0.838, 0.0136], ["C", 0.9987, 0.3359, 0.0111], ["Si", 0.1681, 0.6678, 0.0503], ["Si", 0.3329, 0.0001, 0.0503], ["Si", 0.1669, 0.1685, 0.0508], ["Si", 0.3337, 0.4998, 0.0498], ["Si", 0.5012, 0.8351, 0.0499], ["Si", 0.4998, 0.3317, 0.05], ["Si", 0.665, 0.667, 0.0515], ["Si", 0.832, 0.0006, 0.0506], ["Si", 0.6661, 0.1663, 0.0503], ["Si", 0.8342, 0.4989, 0.0516], ["Si", 0.0008, 0.8351, 0.0519], ["Si", 0.0, 0.3337, 0.0498], ["C", 0.1667, 0.5, 0.0635], ["C", 0.3333, 0.8333, 0.0635], ["C", 0.1667, 1.0, 0.0635], ["C", 0.3333, 0.3333, 0.0635], ["C", 0.5, 0.6667, 0.0635], ["C", 0.5, 0.1667, 0.0635], ["C", 0.6667, 0.5, 0.0635], ["C", 0.8333, 0.8333, 0.0635], ["C", 0.6667, 1.0, 0.0635], ["C", 0.8333, 0.3333, 0.0635], ["C", 0.0, 0.6667, 0.0635], ["C", 0.0, 0.1667, 0.0635], ["Si", 0.1667, 0.5, 0.1017], ["Si", 0.3333, 0.8333, 0.1017], ["Si", 0.1667, 1.0, 0.1017], ["Si", 0.3333, 0.3333, 0.1017], ["Si", 0.5, 0.6667, 0.1017], ["Si", 0.5, 0.1667, 0.1017], ["Si", 0.6667, 0.5, 0.1017], ["Si", 0.8333, 0.8333, 0.1017], ["Si", 0.6667, 1.0, 0.1017], ["Si", 0.8333, 0.3333, 0.1017], ["Si", 0.0, 0.6667, 0.1017], ["Si", 0.0, 0.1667, 0.1017], ["C", 0.1667, 0.6667, 0.1144], ["C", 0.3333, 0.0, 0.1144], ["C", 0.1667, 0.1667, 0.1144], ["C", 0.3333, 0.5, 0.1144], ["C", 0.5, 0.8333, 0.1144], ["C", 0.5, 0.3333, 0.1144], ["C", 0.6667, 0.6667, 0.1144], ["C", 0.8333, 0.0, 0.1144], ["C", 0.6667, 0.1667, 0.1144], ["C", 0.8333, 0.5, 0.1144], ["C", 0.0, 0.8333, 0.1144], ["C", 0.0, 0.3333, 0.1144], ["Si", 0.1667, 0.6667, 0.1526], ["Si", 0.3333, 0.0, 0.1526], ["Si", 0.1667, 0.1667, 0.1526], ["Si", 0.3333, 0.5, 0.1526], ["Si", 0.5, 0.8333, 0.1526], ["Si", 0.5, 0.3333, 0.1526], ["Si", 0.6667, 0.6667, 0.1526], ["Si", 0.8333, 0.0, 0.1526], ["Si", 0.6667, 0.1667, 0.1526], ["Si", 0.8333, 0.5, 0.1526], ["Si", 0.0, 0.8333, 0.1526], ["Si", 0.0, 0.3333, 0.1526], ["C", 1.0, 0.5, 0.1652], ["C", 0.1667, 0.8333, 0.1652], ["C", 0.0, 0.0, 0.1652], ["C", 0.1667, 0.3333, 0.1652], ["C", 0.3333, 0.6667, 0.1652], ["C", 0.3333, 0.1667, 0.1652], ["C", 0.5, 0.5, 0.1652], ["C", 0.6667, 0.8333, 0.1652], ["C", 0.5, 1.0, 0.1652], ["C", 0.6667, 0.3333, 0.1652], ["C", 0.8333, 0.6667, 0.1652], ["C", 0.8333, 0.1667, 0.1652], ["Si", 1.0, 0.5, 0.2034], ["Si", 0.1667, 0.8333, 0.2034], ["Si", 0.0, 0.0, 0.2034], ["Si", 0.1667, 0.3333, 0.2034], ["Si", 0.3333, 0.6667, 0.2034], ["Si", 0.3333, 0.1667, 0.2034], ["Si", 0.5, 0.5, 0.2034], ["Si", 0.6667, 0.8333, 0.2034], ["Si", 0.5, 1.0, 0.2034], ["Si", 0.6667, 0.3333, 0.2034], ["Si", 0.8333, 0.6667, 0.2034], ["Si", 0.8333, 0.1667, 0.2034], ["C", 0.1667, 0.6667, 0.2161], ["C", 0.3333, 0.0, 0.2161], ["C", 0.1667, 0.1667, 0.2161], ["C", 0.3333, 0.5, 0.2161], ["C", 0.5, 0.8333, 0.2161], ["C", 0.5, 0.3333, 0.2161], ["C", 0.6667, 0.6667, 0.2161], ["C", 0.8333, 0.0, 0.2161], ["C", 0.6667, 0.1667, 0.2161], ["C", 0.8333, 0.5, 0.2161], ["C", 0.0, 0.8333, 0.2161], ["C", 0.0, 0.3333, 0.2161], ["H", 0.1667, 0.6667, 0.2377], ["H", 0.3333, 0.0, 0.2377], ["H", 0.1667, 0.1667, 0.2377], ["H", 0.3333, 0.5, 0.2377], ["H", 0.5, 0.8333, 0.2377], ["H", 0.5, 0.3333, 0.2377], ["H", 0.6667, 0.6667, 0.2377], ["H", 0.8333, 0.0, 0.2377], ["H", 0.6667, 0.1667, 0.2377], ["H", 0.8333, 0.5, 0.2377], ["H", 0.0, 0.8333, 0.2377], ["H", 0.0, 0.3333, 0.2377], ["O", 0.1327, 0.219, 0.8581], ["O", 0.0624, 0.9271, 0.8599], ["Sc", 0.7572, 0.7304, 0.7873], ["Sr", 0.01, 0.2425, 0.6213], ["O", 0.5467, 0.6709, 0.7133], ["Sc", 0.0464, 0.6601, 0.8124], ["O", 0.4609, 0.8289, 0.8499], ["Sr", 0.4182, 0.4456, 0.7451], ["O", 0.327, 0.7221, 0.6921], ["O", 0.4286, 0.3143, 0.7047], ["Sr", 0.2726, 0.4657, 0.6781], ["Sr", 0.4046, 0.0895, 0.778], ["O", 0.6932, 0.8705, 0.7696], ["O", 0.8148, 0.1745, 0.5865], ["O", 0.1849, 0.5167, 0.9031], ["O", 0.0154, 0.526, 0.966], ["Sr", 0.0744, 0.4391, 0.751], ["O", 0.3479, 0.1649, 0.5863], ["O", 0.6686, 0.8369, 0.5874], ["Sr", 0.7283, 0.3107, 0.8028], ["O", 0.3241, 0.6047, 0.7572], ["O", 0.9269, 0.9571, 0.8098], ["O", 0.8157, 0.1838, 0.8339], ["O", 0.3984, 0.5467, 0.8669], ["O", 0.5584, 0.1295, 0.9029], ["Sc", 0.1105, 0.8179, 0.7533], ["O", 0.057, 0.9719, 0.916], ["Sc", 0.5723, 0.7407, 0.859], ["Sc", 0.2681, 0.6657, 0.8712], ["Sr", 0.3582, 0.3263, 0.6192], ["O", 0.9974, 0.0134, 0.9687], ["O", 0.3055, 0.1642, 0.9663], ["O", 0.1669, 0.8352, 0.5881], ["Sc", 0.7771, 0.0311, 0.8068], ["O", 0.0974, 0.2682, 0.7195], ["O", 0.5894, 0.0295, 0.7972], ["O", 0.6952, 0.0256, 0.7145], ["Sr", 0.5365, 0.162, 0.7112], ["Sr", 0.5813, 0.0932, 0.8565], ["Sr", 0.0658, 0.3449, 0.8226], ["O", 0.1945, 0.8404, 0.792], ["Sr", 0.8799, 0.2441, 0.6842], ["Sr", 0.0775, 0.6566, 0.6832], ["O", 0.4726, 0.2173, 0.8251], ["Sc", 0.2185, 0.3572, 0.8887], ["Sc", 0.1404, 0.1552, 0.942], ["O", 0.7708, 0.0663, 0.6446], ["O", 0.8753, 0.176, 0.7768], ["Sr", 0.9352, 0.3381, 0.936], ["Sr", 0.5178, 0.2643, 0.9393], ["Sc", 0.6676, 0.0558, 0.7557], ["Sr", 0.1964, 0.7159, 0.9375], ["Sr", 0.1678, 0.6468, 0.6186], ["Sr", 0.0576, 0.1144, 0.7629], ["Sr", 0.3803, 0.5241, 0.94], ["Sr", 0.5673, 0.8338, 0.6706], ["Sc", 0.4131, 0.7498, 0.7282], ["O", 0.6411, 0.2372, 0.7552], ["Sr", 0.8895, 0.7917, 0.9479], ["O", 0.7781, 0.8718, 0.8741], ["Sc", 0.6647, 0.0002, 0.6099], ["O", 0.3387, 0.6591, 0.5856], ["O", 0.4839, 0.0176, 0.9662], ["O", 0.0605, 0.4563, 0.6555], ["Sr", 0.6238, 0.9827, 0.9369], ["O", 0.997, 0.0235, 0.5876], ["O", 0.5212, 0.0269, 0.5858], ["O", 0.2044, 0.0209, 0.7406], ["O", 0.1518, 0.5969, 0.8368], ["Sr", 0.7946, 0.4979, 0.7432], ["O", 0.9031, 0.7748, 0.7564], ["Sc", 0.4978, 0.6716, 0.6091], ["O", 0.9851, 0.4862, 0.5876], ["O", 0.7128, 0.352, 0.967], ["Sr", 0.2852, 0.0305, 0.8939], ["O", 0.0254, 0.2033, 0.9099], ["O", 0.5082, 0.513, 0.5862], ["O", 0.0587, 0.6443, 0.7319], ["O", 0.4818, 0.8408, 0.6276], ["O", 0.5498, 0.2792, 0.6377], ["O", 0.4879, 0.5807, 0.645], ["O", 0.9682, 0.4927, 0.7889], ["O", 0.1753, 0.2341, 0.6541], ["Sr", 0.7333, 0.3818, 0.6043], ["O", 0.2754, 0.8138, 0.8935], ["Sr", 0.969, 0.8406, 0.6161], ["Sr", 0.1968, 0.0921, 0.8256], ["O", 0.8198, 0.6396, 0.5876], ["O", 0.35, 0.6855, 0.9661], ["O", 0.6418, 0.7254, 0.8233], ["O", 0.7668, 0.3901, 0.6985], ["O", 0.6202, 0.5262, 0.7767], ["Sr", 0.4706, 0.4402, 0.8192], ["Sc", 0.8761, 0.8209, 0.8415], ["Sc", 0.9849, 0.0384, 0.8852], ["O", 0.8609, 0.6592, 0.8193], ["O", 0.5356, 0.4959, 0.9663], ["O", 0.6807, 0.8234, 0.965], ["O", 0.8171, 0.1481, 0.9659], ["O", 0.3159, 0.2871, 0.9138], ["Sr", 0.7736, 0.8511, 0.7254], ["O", 0.1245, 0.8331, 0.9673], ["Sr", 0.6077, 0.4532, 0.6726], ["O", 0.2419, 0.2916, 0.7921], ["Sr", 0.4121, 0.7767, 0.7971], ["Sr", 0.3584, 0.0102, 0.6215], ["Sr", 0.1905, 0.1292, 0.6948], ["O", 0.1324, 0.827, 0.6471], ["O", 0.4442, 0.929, 0.7476], ["O", 0.1854, 0.3457, 0.5869], ["O", 0.1629, 0.3338, 0.9647]]}, "structure_after_r2scan": {"lattice_angstrom": [[9.228, 5.328, 0.0], [-9.228, 5.328, 0.0], [0.0, 0.0, 49.517]], "sites_fractional": [["Si", 0.9993, 0.4948, 0.5548], ["Si", 0.1648, 0.831, 0.5553], ["Si", 0.0006, 0.0057, 0.5555], ["Si", 0.1716, 0.3347, 0.555], ["Si", 0.3327, 0.6638, 0.5532], ["Si", 0.3311, 0.1606, 0.5543], ["Si", 0.5002, 0.5032, 0.5534], ["Si", 0.668, 0.8339, 0.5536], ["Si", 0.4986, 0.0007, 0.5537], ["Si", 0.6642, 0.3321, 0.5427], ["Si", 0.8285, 0.6612, 0.555], ["Si", 0.8338, 0.1684, 0.5541], ["C", 0.1644, 0.6642, 0.5418], ["C", 0.3316, 0.9964, 0.541], ["C", 0.1683, 0.1668, 0.5413], ["C", 0.3343, 0.4996, 0.5402], ["C", 0.5005, 0.834, 0.5413], ["C", 0.4969, 0.3329, 0.5408], ["C", 0.6674, 0.6673, 0.5409], ["C", 0.8325, 0.0014, 0.5414], ["C", 0.6663, 0.1655, 0.5399], ["C", 0.8341, 0.4989, 0.5404], ["C", 0.9972, 0.8324, 0.5428], ["C", 0.0014, 0.3316, 0.5415], ["Si", 0.1664, 0.666, 0.5033], ["Si", 0.3318, 0.9981, 0.503], ["Si", 0.1664, 0.166, 0.5033], ["Si", 0.3333, 0.5, 0.5027], ["Si", 0.4996, 0.8331, 0.503], ["Si", 0.4978, 0.3332, 0.5017], ["Si", 0.667, 0.6678, 0.5029], ["Si", 0.8339, 0.0004, 0.5031], ["Si", 0.6668, 0.1652, 0.5014], ["Si", 0.8351, 0.5012, 0.5017], ["Si", 0.9994, 0.8337, 0.5039], ["Si", 0.0012, 0.3329, 0.5033], ["C", 0.1667, 0.5, 0.49], ["C", 0.3333, 0.8333, 0.49], ["C", 0.1667, 1.0, 0.49], ["C", 0.3333, 0.3333, 0.49], ["C", 0.5, 0.6667, 0.49], ["C", 0.5, 0.1667, 0.49], ["C", 0.6667, 0.5, 0.49], ["C", 0.8333, 0.8333, 0.49], ["C", 0.6667, 1.0, 0.49], ["C", 0.8333, 0.3333, 0.49], ["C", 0.0, 0.6667, 0.49], ["C", 0.0, 0.1667, 0.49], ["Si", 0.1667, 0.5, 0.4517], ["Si", 0.3333, 0.8333, 0.4517], ["Si", 0.1667, 1.0, 0.4517], ["Si", 0.3333, 0.3333, 0.4517], ["Si", 0.5, 0.6667, 0.4517], ["Si", 0.5, 0.1667, 0.4517], ["Si", 0.6667, 0.5, 0.4517], ["Si", 0.8333, 0.8333, 0.4517], ["Si", 0.6667, 1.0, 0.4517], ["Si", 0.8333, 0.3333, 0.4517], ["Si", 0.0, 0.6667, 0.4517], ["Si", 0.0, 0.1667, 0.4517], ["C", 0.1667, 0.6667, 0.439], ["C", 0.3333, 0.0, 0.439], ["C", 0.1667, 0.1667, 0.439], ["C", 0.3333, 0.5, 0.439], ["C", 0.5, 0.8333, 0.439], ["C", 0.5, 0.3333, 0.439], ["C", 0.6667, 0.6667, 0.439], ["C", 0.8333, 0.0, 0.439], ["C", 0.6667, 0.1667, 0.439], ["C", 0.8333, 0.5, 0.439], ["C", 0.0, 0.8333, 0.439], ["C", 0.0, 0.3333, 0.439], ["Si", 0.1667, 0.6667, 0.4009], ["Si", 0.3333, 0.0, 0.4009], ["Si", 0.1667, 0.1667, 0.4009], ["Si", 0.3333, 0.5, 0.4009], ["Si", 0.5, 0.8333, 0.4009], ["Si", 0.5, 0.3333, 0.4009], ["Si", 0.6667, 0.6667, 0.4009], ["Si", 0.8333, 0.0, 0.4009], ["Si", 0.6667, 0.1667, 0.4009], ["Si", 0.8333, 0.5, 0.4009], ["Si", 0.0, 0.8333, 0.4009], ["Si", 0.0, 0.3333, 0.4009], ["C", 1.0, 0.5, 0.3883], ["C", 0.1667, 0.8333, 0.3883], ["C", 0.0, 0.0, 0.3883], ["C", 0.1667, 0.3333, 0.3883], ["C", 0.3333, 0.6667, 0.3883], ["C", 0.3333, 0.1667, 0.3883], ["C", 0.5, 0.5, 0.3883], ["C", 0.6667, 0.8333, 0.3883], ["C", 0.5, 1.0, 0.3883], ["C", 0.6667, 0.3333, 0.3883], ["C", 0.8333, 0.6667, 0.3883], ["C", 0.8333, 0.1667, 0.3883], ["Si", 1.0, 0.5, 0.35], ["Si", 0.1667, 0.8333, 0.35], ["Si", 0.0, 0.0, 0.35], ["Si", 0.1667, 0.3333, 0.35], ["Si", 0.3333, 0.6667, 0.35], ["Si", 0.3333, 0.1667, 0.35], ["Si", 0.5, 0.5, 0.35], ["Si", 0.6667, 0.8333, 0.35], ["Si", 0.5, 1.0, 0.35], ["Si", 0.6667, 0.3333, 0.35], ["Si", 0.8333, 0.6667, 0.35], ["Si", 0.8333, 0.1667, 0.35], ["C", 0.1667, 0.6667, 0.3373], ["C", 0.3333, 0.0, 0.3373], ["C", 0.1667, 0.1667, 0.3373], ["C", 0.3333, 0.5, 0.3373], ["C", 0.5, 0.8333, 0.3373], ["C", 0.5, 0.3333, 0.3373], ["C", 0.6667, 0.6667, 0.3373], ["C", 0.8333, 0.0, 0.3373], ["C", 0.6667, 0.1667, 0.3373], ["C", 0.8333, 0.5, 0.3373], ["C", 0.0, 0.8333, 0.3373], ["C", 0.0, 0.3333, 0.3373], ["H", 0.1667, 0.6667, 0.3157], ["H", 0.3333, 0.0, 0.3157], ["H", 0.1667, 0.1667, 0.3157], ["H", 0.3333, 0.5, 0.3157], ["H", 0.5, 0.8333, 0.3157], ["H", 0.5, 0.3333, 0.3157], ["H", 0.6667, 0.6667, 0.3157], ["H", 0.8333, 0.0, 0.3157], ["H", 0.6667, 0.1667, 0.3157], ["H", 0.8333, 0.5, 0.3157], ["H", 0.0, 0.8333, 0.3157], ["H", 0.0, 0.3333, 0.3157], ["Si", 0.0065, 0.5068, 0.9984], ["Si", 0.1627, 0.8348, 0.9992], ["Si", 0.9981, 0.0057, 0.0014], ["Si", 0.1642, 0.3326, 0.9984], ["Si", 0.3408, 0.6716, 0.9986], ["Si", 0.3275, 0.165, 0.9995], ["Si", 0.5094, 0.4958, 0.9988], ["Si", 0.6707, 0.8329, 0.9989], ["Si", 0.4958, 0.0027, 0.9991], ["Si", 0.6734, 0.3334, 0.9984], ["Si", 0.8324, 0.665, 0.0098], ["Si", 0.827, 0.1611, 0.9988], ["C", 0.1715, 0.6707, 0.0119], ["C", 0.3286, 0.9995, 0.0124], ["C", 0.1656, 0.1696, 0.0132], ["C", 0.3369, 0.4996, 0.0104], ["C", 0.5043, 0.8369, 0.0117], ["C", 0.5018, 0.3288, 0.0119], ["C", 0.6656, 0.6657, 0.0136], ["C", 0.8313, 0.9995, 0.0133], ["C", 0.6654, 0.166, 0.0125], ["C", 0.8374, 0.5006, 0.0129], ["C", 0.9981, 0.8356, 0.0135], ["C", 0.9978, 0.3338, 0.0109], ["Si", 0.1684, 0.6675, 0.0501], ["Si", 0.333, 0.9998, 0.0504], ["Si", 0.1666, 0.1681, 0.0508], ["Si", 0.3336, 0.4991, 0.0496], ["Si", 0.5012, 0.8348, 0.05], ["Si", 0.4996, 0.3313, 0.0501], ["Si", 0.6652, 0.6666, 0.0519], ["Si", 0.8323, 0.0004, 0.0508], ["Si", 0.6658, 0.1659, 0.0503], ["Si", 0.8339, 0.4986, 0.0516], ["Si", 0.0004, 0.8346, 0.052], ["Si", 0.9999, 0.3334, 0.0498], ["C", 0.1667, 0.5, 0.0635], ["C", 0.3333, 0.8333, 0.0635], ["C", 0.1667, 1.0, 0.0635], ["C", 0.3333, 0.3333, 0.0635], ["C", 0.5, 0.6667, 0.0635], ["C", 0.5, 0.1667, 0.0635], ["C", 0.6667, 0.5, 0.0635], ["C", 0.8333, 0.8333, 0.0635], ["C", 0.6667, 1.0, 0.0635], ["C", 0.8333, 0.3333, 0.0635], ["C", 0.0, 0.6667, 0.0635], ["C", 0.0, 0.1667, 0.0635], ["Si", 0.1667, 0.5, 0.1017], ["Si", 0.3333, 0.8333, 0.1017], ["Si", 0.1667, 1.0, 0.1017], ["Si", 0.3333, 0.3333, 0.1017], ["Si", 0.5, 0.6667, 0.1017], ["Si", 0.5, 0.1667, 0.1017], ["Si", 0.6667, 0.5, 0.1017], ["Si", 0.8333, 0.8333, 0.1017], ["Si", 0.6667, 1.0, 0.1017], ["Si", 0.8333, 0.3333, 0.1017], ["Si", 0.0, 0.6667, 0.1017], ["Si", 0.0, 0.1667, 0.1017], ["C", 0.1667, 0.6667, 0.1144], ["C", 0.3333, 0.0, 0.1144], ["C", 0.1667, 0.1667, 0.1144], ["C", 0.3333, 0.5, 0.1144], ["C", 0.5, 0.8333, 0.1144], ["C", 0.5, 0.3333, 0.1144], ["C", 0.6667, 0.6667, 0.1144], ["C", 0.8333, 0.0, 0.1144], ["C", 0.6667, 0.1667, 0.1144], ["C", 0.8333, 0.5, 0.1144], ["C", 0.0, 0.8333, 0.1144], ["C", 0.0, 0.3333, 0.1144], ["Si", 0.1667, 0.6667, 0.1526], ["Si", 0.3333, 0.0, 0.1526], ["Si", 0.1667, 0.1667, 0.1526], ["Si", 0.3333, 0.5, 0.1526], ["Si", 0.5, 0.8333, 0.1526], ["Si", 0.5, 0.3333, 0.1526], ["Si", 0.6667, 0.6667, 0.1526], ["Si", 0.8333, 0.0, 0.1526], ["Si", 0.6667, 0.1667, 0.1526], ["Si", 0.8333, 0.5, 0.1526], ["Si", 0.0, 0.8333, 0.1526], ["Si", 0.0, 0.3333, 0.1526], ["C", 1.0, 0.5, 0.1652], ["C", 0.1667, 0.8333, 0.1652], ["C", 0.0, 0.0, 0.1652], ["C", 0.1667, 0.3333, 0.1652], ["C", 0.3333, 0.6667, 0.1652], ["C", 0.3333, 0.1667, 0.1652], ["C", 0.5, 0.5, 0.1652], ["C", 0.6667, 0.8333, 0.1652], ["C", 0.5, 1.0, 0.1652], ["C", 0.6667, 0.3333, 0.1652], ["C", 0.8333, 0.6667, 0.1652], ["C", 0.8333, 0.1667, 0.1652], ["Si", 1.0, 0.5, 0.2034], ["Si", 0.1667, 0.8333, 0.2034], ["Si", 0.0, 0.0, 0.2034], ["Si", 0.1667, 0.3333, 0.2034], ["Si", 0.3333, 0.6667, 0.2034], ["Si", 0.3333, 0.1667, 0.2034], ["Si", 0.5, 0.5, 0.2034], ["Si", 0.6667, 0.8333, 0.2034], ["Si", 0.5, 1.0, 0.2034], ["Si", 0.6667, 0.3333, 0.2034], ["Si", 0.8333, 0.6667, 0.2034], ["Si", 0.8333, 0.1667, 0.2034], ["C", 0.1667, 0.6667, 0.2161], ["C", 0.3333, 0.0, 0.2161], ["C", 0.1667, 0.1667, 0.2161], ["C", 0.3333, 0.5, 0.2161], ["C", 0.5, 0.8333, 0.2161], ["C", 0.5, 0.3333, 0.2161], ["C", 0.6667, 0.6667, 0.2161], ["C", 0.8333, 0.0, 0.2161], ["C", 0.6667, 0.1667, 0.2161], ["C", 0.8333, 0.5, 0.2161], ["C", 0.0, 0.8333, 0.2161], ["C", 0.0, 0.3333, 0.2161], ["H", 0.1667, 0.6667, 0.2377], ["H", 0.3333, 0.0, 0.2377], ["H", 0.1667, 0.1667, 0.2377], ["H", 0.3333, 0.5, 0.2377], ["H", 0.5, 0.8333, 0.2377], ["H", 0.5, 0.3333, 0.2377], ["H", 0.6667, 0.6667, 0.2377], ["H", 0.8333, 0.0, 0.2377], ["H", 0.6667, 0.1667, 0.2377], ["H", 0.8333, 0.5, 0.2377], ["H", 0.0, 0.8333, 0.2377], ["H", 0.0, 0.3333, 0.2377], ["O", 0.1316, 0.1905, 0.8577], ["O", 0.0412, 0.9036, 0.8602], ["Sc", 0.7448, 0.6994, 0.7875], ["Sr", 0.0088, 0.2227, 0.6204], ["O", 0.486, 0.6248, 0.714], ["Sc", 0.0142, 0.6201, 0.8114], ["O", 0.4223, 0.7833, 0.8541], ["Sr", 0.3795, 0.4064, 0.7458], ["O", 0.308, 0.7074, 0.6884], ["O", 0.4383, 0.2795, 0.7081], ["Sr", 0.2704, 0.4552, 0.6774], ["Sr", 0.3894, 0.0535, 0.7748], ["O", 0.7054, 0.8539, 0.7686], ["O", 0.8124, 0.1686, 0.587], ["O", 0.2273, 0.5151, 0.9011], ["O", 0.0163, 0.5246, 0.9658], ["Sr", 0.0448, 0.397, 0.7522], ["O", 0.3474, 0.1606, 0.5865], ["O", 0.6663, 0.8326, 0.5876], ["Sr", 0.7154, 0.2593, 0.8026], ["O", 0.2912, 0.5649, 0.7614], ["O", 0.9196, 0.927, 0.8093], ["O", 0.7989, 0.134, 0.8355], ["O", 0.4165, 0.4939, 0.8614], ["O", 0.5136, 0.0634, 0.9027], ["Sc", 0.0868, 0.7774, 0.7538], ["O", 0.0429, 0.9599, 0.9161], ["Sc", 0.5509, 0.7042, 0.8589], ["Sc", 0.2244, 0.6373, 0.8705], ["Sr", 0.3581, 0.3212, 0.6186], ["O", 0.996, 0.0067, 0.9687], ["O", 0.3061, 0.1641, 0.9667], ["O", 0.1653, 0.8295, 0.5883], ["Sc", 0.7546, 0.9814, 0.8076], ["O", 0.1102, 0.2594, 0.72], ["O", 0.5698, 0.9827, 0.7967], ["O", 0.7136, 0.0079, 0.7152], ["Sr", 0.5501, 0.1325, 0.7088], ["Sr", 0.5613, 0.0509, 0.8566], ["Sr", 0.0509, 0.2916, 0.8225], ["O", 0.17, 0.8039, 0.7926], ["Sr", 0.8904, 0.2203, 0.6837], ["Sr", 0.0555, 0.6244, 0.6822], ["O", 0.4603, 0.1727, 0.8233], ["Sc", 0.2368, 0.3396, 0.8864], ["Sc", 0.1378, 0.1435, 0.9418], ["O", 0.7689, 0.0491, 0.6453], ["O", 0.8636, 0.1518, 0.7793], ["Sr", 0.947, 0.3292, 0.9378], ["Sr", 0.5079, 0.2271, 0.939], ["Sc", 0.658, 0.0168, 0.7555], ["Sr", 0.2003, 0.7144, 0.9385], ["Sr", 0.1604, 0.6332, 0.6181], ["Sr", 0.0255, 0.0678, 0.7623], ["Sr", 0.3757, 0.5052, 0.9412], ["Sr", 0.5483, 0.8118, 0.6713], ["Sc", 0.3378, 0.699, 0.7283], ["O", 0.6312, 0.1985, 0.7548], ["Sr", 0.8863, 0.7799, 0.9491], ["O", 0.7568, 0.8423, 0.8744], ["Sc", 0.6608, 0.9929, 0.6103], ["O", 0.3382, 0.6569, 0.586], ["O", 0.483, 0.0096, 0.9665], ["O", 0.0561, 0.4344, 0.6548], ["Sr", 0.6221, 0.9618, 0.9388], ["O", 0.9973, 0.0215, 0.5879], ["O", 0.5198, 0.0234, 0.5862], ["O", 0.1776, 0.9785, 0.7412], ["O", 0.1179, 0.5468, 0.8345], ["Sr", 0.7582, 0.4559, 0.7445], ["O", 0.8773, 0.726, 0.7541], ["Sc", 0.4969, 0.6664, 0.6088], ["O", 0.9787, 0.4815, 0.5873], ["O", 0.7054, 0.3452, 0.9665], ["Sr", 0.2548, 0.9915, 0.8927], ["O", 0.0301, 0.1992, 0.9086], ["O", 0.5054, 0.5086, 0.5863], ["O", 0.1034, 0.6343, 0.7312], ["O", 0.4784, 0.8334, 0.6282], ["O", 0.545, 0.2599, 0.638], ["O", 0.491, 0.5743, 0.6455], ["O", 0.9249, 0.4759, 0.7836], ["O", 0.1802, 0.2201, 0.6551], ["Sr", 0.7254, 0.3659, 0.6027], ["O", 0.167, 0.7464, 0.8914], ["Sr", 0.9647, 0.83, 0.6143], ["Sr", 0.183, 0.0473, 0.8241], ["O", 0.8133, 0.6296, 0.5873], ["O", 0.3557, 0.6805, 0.9658], ["O", 0.6335, 0.7336, 0.8218], ["O", 0.7757, 0.3764, 0.6985], ["O", 0.5974, 0.503, 0.7757], ["Sr", 0.4578, 0.3963, 0.8185], ["Sc", 0.8577, 0.7957, 0.8424], ["Sc", 0.9717, 0.0238, 0.8849], ["O", 0.8332, 0.6271, 0.8206], ["O", 0.5446, 0.4992, 0.967], ["O", 0.6848, 0.8181, 0.9664], ["O", 0.8133, 0.1411, 0.9662], ["O", 0.3164, 0.2634, 0.9135], ["Sr", 0.7237, 0.7878, 0.7251], ["O", 0.1289, 0.8325, 0.9673], ["Sr", 0.5967, 0.4225, 0.6732], ["O", 0.2239, 0.2421, 0.7913], ["Sr", 0.381, 0.7333, 0.7991], ["Sr", 0.3505, 0.998, 0.6209], ["Sr", 0.1943, 0.1102, 0.6958], ["O", 0.1093, 0.8035, 0.648], ["O", 0.4388, 0.8957, 0.7448], ["O", 0.1848, 0.344, 0.5874], ["O", 0.1563, 0.324, 0.9646]]}, "definitions": "The barrier for holes is the channel's valence edge less the insulator's, and that for electrons is the insulator's conduction edge less the channel's. By our own rule, the glass's valence edge passes over one filled level for every 20 anions, which in oxides usually puts it 0.2 to 0.7 eV under the highest, and with nitrogen can put it further. Its conduction edge passes over up to as many empty levels that are spread over fewer than ten atoms.", "run_times": ["r²SCAN and HSE06 on the channel's crystal (8 atoms): 8 s on 16 vCPUs (Intel Xeon).", "melt, quench and vibrations of the glass with PET-MAD, 6 runs (101 atoms): 1,729 to 1,789 s each on 4 vCPUs (AMD EPYC).", "r²SCAN relaxation of the glass in the DFT code, 6 runs (101 atoms): 144 to 519 s each on 16 vCPUs (AMD EPYC, Intel Xeon).", "levels of the glass in the DFT code, once with HSE06 and twice with dielectric-dependent PBE0, 6 runs (101 atoms): 299 to 810 s each on 16 vCPUs (AMD EPYC, Intel Xeon).", "melt and quench of the insulator on the channel with PET-MAD, 10 runs (279 atoms): 1,372 to 1,769 s each on 16 vCPUs (AMD EPYC).", "r²SCAN relaxation of the stack in the DFT code, 10 runs (375 atoms): 233 to 799 s each on 16 vCPUs (Intel Xeon)."]}